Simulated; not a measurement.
{"material": "amorphous B₆₇Si₂₄N₉ at 2.292 g/cm³", "family": "covalent amorphous films", "design": {"base": "B", "second": "N", "second_percent": 9, "third": "Si", "third_percent": 24, "fourth": null, "fourth_percent": 0, "packing": 91}, "nominal_atomic_percent": {"B": 67.0, "N": 9.0, "Si": 24.0}, "method": "One cell of this glass, which learned potentials quenched from the melt and DFT then relaxed. One cell's values scatter about the glass's. Springs hindered gas molecules from forming while it was hot, and where there is Si they also hinder any O from bonding to C or H. The density is an input. So fast a quench leaves far more dangling bonds than a real film has, and the composition may really crystallise or unmix. VASP then calculated the cells in r²SCAN+rVV10 at one k-point, without spin. A cell counts as relaxed if no force is over 0.15 eV/Å. A learned potential proposes how the ions follow a strain or a field, and directions in which it slides are pinned. That can leave one cell's modulus a fifth too high. The moduli are Voigt's averages, an upper bound. Neighbours are counted within 0.4 Å of the sum of their covalent radii but not across four-membered rings, and their means are over the atoms other than hydrogen. The mean bond length averages each kind of bond's median, and leaves out bonds to hydrogen. The formation energy is from the elements' crystals and molecules, whose runs had their own cutoff and k-meshes, with no correction. The electrons' responses are plain r²SCAN's. The spectrum is of independent electrons on a finer mesh, with the empty bands raised by HSE06's shift. The index is at 633 nm, from ε∞ in a finite field, with that spectrum's dispersion. A defect's absorption can pull a cell's index below √ε∞.", "check_against_measurements": {"summary": "Against measurements on deposited films, at their measured densities, this method's mean error, and its root-mean-square error in a change, were: Young's modulus 15% high and 31% (9 cases, and 4 with no value); index 31% high and 76% (10 cases, and 7 with no value); dielectric constant κ 4% low and 23% (13 cases, and 1 with no value). Over amorphous materials of all sorts, they were 1% high and 2% for 50 bond lengths, and 1% high and 13% for 53 coordination numbers. The index did no better than predicting no change. No formation energy or thermal conductivity was compared.", "properties": {"Young's modulus": {"bar": "missed, with an error in a change of 31%, against a bar of 22% and 143% for predicting no change", "least_change_taken_as_resolved": "37%"}, "dielectric constant κ": {"bar": "missed, with an error in a change of 23%, against a bar of 15% and 40% for predicting no change", "least_change_taken_as_resolved": "27%"}, "mean bond length": {"bar": "missed, with an error in a change of 2.7% among films, against a bar of 2% and 22% for predicting no change", "least_change_taken_as_resolved": "4%"}, "mean coordination number": {"bar": "missed, with an error in a change of 13% (15% among films), against a bar of 10% and 69% for predicting no change", "least_change_taken_as_resolved": "17%"}}, "failed": {"refractive index": "an error in a change of 76%, against a bar of 3.5% and 18% for predicting no change"}}, "atoms_in_the_cell": {"B": 67, "N": 9, "Si": 24}, "density_g_per_cm3": 2.292, "youngs_modulus_gpa": 203.799, "mean_coordination": 4.86, "mean_bond_length_angstrom": 1.878, "formation_energy_ev_per_atom": 0.129, "pressure_gpa": -4.197, "bulk_modulus_gpa": 112.692, "shear_modulus_gpa": 85.016, "hse06_gap_between_levels_at_gamma_ev": 0.637, "failures": ["It gave no response to a field. Its ε∞ was very uneven or far too large, as a level in the gap can make it, and is left out."], "structure_from_the_learned_potential": {"cubic_cell_side_angstrom": 10.337, "positions_angstrom": {"B": [[9.299, 1.37, 6.815], [2.484, 2.071, 8.579], [9.085, 9.461, 2.922], [4.119, 0.909, 9.074], [4.639, 2.085, 5.06], [8.652, 2.792, 5.934], [5.773, 4.343, 5.184], [3.012, 3.713, 0.59], [4.157, 1.071, 0.497], [3.382, 9.047, 7.476], [2.577, 9.227, 6.133], [4.664, 9.714, 8.365], [4.201, 7.993, 0.258], [9.357, 2.993, 7.534], [4.155, 3.704, 5.211], [2.478, 7.41, 3.498], [1.776, 2.735, 10.084], [2.765, 2.03, 1.188], [7.01, 7.09, 1.428], [2.123, 4.589, 3.243], [0.174, 0.519, 5.806], [6.848, 3.483, 4.119], [3.811, 8.233, 8.836], [8.499, 9.297, 1.288], [5.149, 3.298, 3.83], [7.567, 5.684, 4.341], [8.691, 1.884, 1.177], [1.237, 3.316, 5.551], [1.237, 6.089, 1.389], [10.138, 3.911, 6.295], [0.908, 9.262, 5.655], [6.927, 2.996, 5.742], [10.073, 3.088, 4.66], [9.62, 7.006, 3.561], [2.865, 3.8, 9.155], [1.858, 0.349, 5.735], [2.546, 4.267, 4.904], [10.095, 6.397, 0.404], [6.529, 0.332, 3.864], [8.531, 0.598, 3.73], [6.045, 5.533, 8.949], [5.321, 2.12, 9.911], [7.623, 8.372, 2.504], [5.074, 3.636, 2.267], [5.288, 3.132, 6.408], [0.96, 6.564, 3.234], [5.413, 0.551, 5.131], [2.505, 1.009, 10.018], [6.223, 9.394, 2.837], [2.433, 4.868, 1.641], [9.091, 0.516, 2.014], [4.771, 9.78, 3.611], [6.253, 1.916, 4.335], [5.425, 8.148, 9.125], [9.983, 6.023, 2.189], [6.779, 9.091, 1.23], [5.942, 7.953, 0.356], [4.445, 2.739, 1.005], [8.734, 7.162, 1.464], [8.779, 8.756, 8.5], [4.557, 3.782, 9.952], [1.483, 3.056, 3.833], [8.554, 4.955, 9.063], [2.031, 1.772, 2.785], [9.328, 1.473, 4.962], [2.01, 5.908, 4.397], [7.685, 9.388, 3.949]], "N": [[8.72, 3.372, 8.89], [7.428, 5.816, 8.607], [5.565, 4.892, 10.129], [9.712, 5.28, 9.831], [6.662, 8.081, 6.507], [7.795, 4.467, 3.549], [9.287, 3.176, 1.384], [8.548, 6.734, 4.498], [6.306, 5.735, 5.078]], "Si": [[0.721, 8.626, 3.779], [4.427, 2.782, 8.143], [7.53, 1.919, 9.728], [6.009, 9.903, 6.873], [2.082, 7.453, 10.062], [3.758, 8.335, 4.72], [5.858, 5.365, 1.439], [8.083, 8.181, 5.402], [5.38, 6.986, 5.804], [4.717, 9.682, 1.408], [9.393, 4.147, 2.865], [1.375, 9.65, 0.19], [2.378, 5.618, 8.363], [1.195, 1.948, 7.013], [9.761, 8.805, 6.814], [0.79, 0.202, 2.291], [3.203, 0.871, 4.285], [7.248, 7.572, 8.256], [9.669, 8.502, 10.205], [8.025, 0.288, 8.033], [4.507, 6.438, 7.873], [3.291, 6.717, 1.766], [1.258, 5.395, 6.231], [10.11, 3.583, 10.21]]}}, "structure_relaxed_by_dft": {"cubic_cell_side_angstrom": 10.337, "positions_angstrom": {"B": [[9.278, 1.277, 6.778], [2.47, 2.071, 8.584], [9.059, 9.436, 2.961], [4.07, 0.914, 9.067], [4.722, 2.123, 5.076], [8.539, 2.657, 6.076], [5.796, 4.365, 5.205], [2.978, 3.715, 0.594], [4.121, 1.069, 0.494], [3.382, 9.178, 7.441], [2.533, 9.112, 6.114], [4.648, 9.762, 8.311], [4.243, 8.011, 0.19], [9.373, 2.979, 7.549], [4.181, 3.739, 5.224], [2.477, 7.389, 3.413], [1.756, 2.728, 10.097], [2.748, 2.032, 1.191], [7.023, 7.081, 1.408], [2.221, 4.62, 3.257], [0.222, 0.564, 5.805], [6.882, 3.461, 4.182], [3.791, 8.27, 8.799], [8.508, 9.256, 1.319], [5.152, 3.383, 3.835], [7.598, 5.678, 4.401], [8.666, 1.842, 1.167], [1.267, 3.346, 5.547], [1.159, 6.034, 1.426], [10.277, 3.855, 6.438], [0.888, 9.247, 5.644], [6.874, 2.995, 5.825], [10.215, 2.976, 4.573], [9.617, 6.974, 3.596], [2.858, 3.791, 9.169], [1.879, 0.31, 5.688], [2.58, 4.287, 4.91], [10.104, 6.414, 0.394], [6.523, 0.357, 3.795], [8.523, 0.579, 3.742], [6.048, 5.479, 8.917], [5.295, 2.11, 9.922], [7.575, 8.383, 2.503], [5.04, 3.699, 2.275], [5.267, 3.174, 6.462], [0.954, 6.583, 3.231], [5.355, 0.55, 5.082], [2.464, 1.005, 10.009], [6.145, 9.492, 2.769], [2.379, 4.881, 1.637], [9.14, 0.459, 1.996], [4.682, 9.778, 3.647], [6.23, 1.93, 4.216], [5.398, 8.114, 9.079], [9.933, 6.058, 2.186], [6.744, 9.092, 1.23], [6.114, 7.965, 0.216], [4.428, 2.74, 1.037], [8.749, 7.222, 1.401], [8.766, 8.729, 8.509], [4.542, 3.778, 9.971], [1.557, 3.084, 3.861], [8.56, 4.925, 9.077], [2.062, 1.783, 2.814], [9.297, 1.518, 4.952], [2.003, 5.939, 4.411], [7.646, 9.4, 3.959]], "N": [[8.724, 3.323, 8.927], [7.441, 5.748, 8.573], [5.556, 4.878, 10.107], [9.717, 5.269, 9.839], [6.647, 8.088, 6.521], [7.879, 4.433, 3.672], [9.263, 3.153, 1.386], [8.543, 6.768, 4.525], [6.335, 5.733, 5.127]], "Si": [[0.687, 8.624, 3.765], [4.403, 2.777, 8.175], [7.508, 1.904, 9.723], [6.001, 9.924, 6.827], [2.199, 7.466, 10.031], [3.75, 8.239, 4.685], [5.675, 5.502, 1.425], [8.066, 8.224, 5.415], [5.382, 6.987, 5.821], [4.676, 9.678, 1.376], [9.398, 4.131, 2.851], [1.364, 9.632, 0.174], [2.421, 5.614, 8.372], [1.113, 2.029, 7.075], [9.741, 8.855, 6.834], [0.849, 0.212, 2.292], [3.241, 0.853, 4.238], [7.265, 7.515, 8.252], [9.669, 8.503, 10.2], [7.991, 0.258, 8.009], [4.548, 6.412, 7.878], [3.42, 6.685, 1.716], [1.281, 5.443, 6.26], [10.107, 3.58, 10.23]]}}, "run_times": ["melt and quenches on learned NEPs in LAMMPS, and an anneal on PET-MAD-S 1.6, 6 runs (100 atoms): 3,832 to 6,537 s each on 4 vCPUs (AMD EPYC).", "r²SCAN+rVV10 relaxation in VASP, 6 runs (100 atoms): 746 to 1,628 s each on 16 vCPUs (AMD EPYC, Intel Xeon).", "r²SCAN response to a field in VASP, 3 runs (100 atoms): 734 to 915 s each on 16 vCPUs (Intel Xeon).", "r²SCAN+rVV10 force constants in VASP, 3 runs (100 atoms): 358 to 782 s each on 16 vCPUs (AMD EPYC, Intel Xeon).", "r²SCAN+rVV10 elastic constants in VASP, 6 runs (100 atoms): 531 to 1,253 s each on 16 vCPUs (AMD EPYC, Intel Xeon).", "HSE06 levels in VASP, 4 runs (100 atoms): 72 to 93 s each on 16 vCPUs (Intel Xeon).", "r²SCAN optical spectrum in VASP, 4 runs (100 atoms): 286 to 564 s each on 16 vCPUs (AMD EPYC, Intel Xeon).", "r²SCAN response to a field in VASP, with no result: 42 s on 16 vCPUs (Intel Xeon)."]}